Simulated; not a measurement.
{"formula": "CaZrPt2", "space_group": "P4/mmm", "property": "electric field gradients and quadrupole couplings", "method": {"name": "r²SCAN", "program": "dft", "known_error": "These runs use's own PAW data, which differ from the ground state's."}, "notes": ["The gradients are for atoms at rest. Vzz is the tensor's principal value of largest size. A coupling is the size of eQVzz/h, for the isotope's tabulated quadrupole moment Q (Stone, IAEA, INDC(NDS)-0833, 2021).", "Spin–orbit coupling is left out, which can move the gradients at and beside Pt. In our tests it moved some heavy elements' by next to nothing, and Bi's in Bi₂Se₃ by over half.", "We haven't compared a gradient at Pt with measurement, so the known error doesn't cover it."], "caution": "Some of these results are doubtful; see the notes after them.", "values": {"sites": {"Ca": {"Vzz_1e21_V_per_m2": -2.18, "asymmetry": 0.0, "isotope": "43Ca", "quadrupole_coupling_size_MHz": 2.15, "highest_NQR_line_MHz": 0.462}, "Zr": {"Vzz_1e21_V_per_m2": 4.26, "asymmetry": 0.0, "isotope": "91Zr", "quadrupole_coupling_size_MHz": 18.1, "highest_NQR_line_MHz": 5.43}, "Pt": {"Vzz_1e21_V_per_m2": -10.5, "asymmetry": 0.0, "Vzz_axis": "along c (towards a neighbouring Pt)"}}}, "structure": {"cell": {"a": 3.373, "c": 7.149}, "sites": [["Ca", "1a", 0, 0, 0], ["Zr", "1b", 0, 0, 0.5], ["Pt", "2h", 0.5, 0.5, 0.2931]], "relaxed_in": "r²SCAN", "starting_structure": "a calculated one from the Alexandria database"}, "ground_state": {"method": "r²SCAN", "program": "dft", "energy_above_hull_meV_per_atom": 31, "magnetic_order": "none"}, "notes_on_the_results": {"notes": ["By Löwdin's projections in the DFT code, Pt's d orbitals hold 9.03 electrons, and dxy + dx²−y² − (dxz + dyz)/2 − dz² is −0.04, with z along the axis of Vzz. These counts move charge from anions to cations, so they compare only between sites with like neighbours, and to about 0.03 electron. A positive imbalance makes Vzz more positive, but uneven p orbitals, which aren't counted, often outweigh it.", "The gradient at Pt is what is left of large parts that cancel.", "At Ca and Zr, a coarser mesh of k-points may change the gradient by up to a quarter, or by 0.04 × 10²¹ V/m² where it is small."]}, "run_times": {"this_property": ["r²SCAN single point with electric field gradients (4 atoms, 12,500 k-points): 62 s on 4 vCPUs (Intel Xeon).", "r²SCAN single point with electric field gradients on a coarser k-mesh as a check (4 atoms, 4,624 k-points): 70 s on 4 vCPUs (Intel Xeon).", "r²SCAN single point (4 atoms, 2,700 k-points): 19 s on 4 vCPUs (AMD EPYC).", "Together these used 10 vCPU-minutes."]}}